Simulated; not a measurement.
{"formula": "SrNi4O8", "space_group": "R-3m", "property": "band gap", "method": {"name": "HSE06, without phonons or spin–orbit coupling", "program": "dft", "known_error": "In our tests on 44 magnetic insulators of 3d metals, HSE06 missed the measured gap, mostly an edge of absorption, by 0.7 eV on average, and was usually too wide."}, "notes": ["Whether the gap is direct is judged in the zone of the magnetic cell, which is twice as large as the crystal's primitive cell and folds its bands.", "HSE06 can hold up moments and open a false gap in a compound that is really a metal, as many with one d electron or a mixed valence are.", "The remaining notes are on the crystal's structure and ground state.", "r²SCAN+U can choose the wrong magnetic order, or give one to a crystal that really has none."], "caution": "The crystal's structure or ground state is in some doubt; see the notes after the results.", "values": {"band_gap_eV": 1.66, "gap_type": "direct", "least_direct_gap_eV": 1.66, "sizes_of_the_largest_moments_within_atomic_spheres_μB": {"Ni": 1.7}}, "structure": {"cell": {"a": 5.667, "c": 17.921}, "sites": [["Sr", "3a", 0, 0, 0], ["Ni", "3b", 0, 0, 0.5], ["Ni", "9d", 0.5, 0, 0.5], ["O", "6c", 0, 0, 0.2199], ["O", "18h", 0.1562, 0.8438, 0.1114]], "relaxed_in": "r²SCAN+U (U = 2.4 eV on Ni)", "starting_structure": "a calculated one from the Materials Project"}, "ground_state": {"method": "r²SCAN+U", "program": "dft", "energy_above_hull_meV_per_atom": 37, "band_gap_eV": 0.52, "magnetic_order": "antiferromagnetic"}, "notes_on_the_results": {"notes": ["The remaining notes are on the crystal's structure and ground state.", "Learned potentials relaxed some other structures of this formula and put them higher, and DFT didn't calculate them, so one may still be lower."]}, "run_times": {"this_property": ["HSE06 single point with band energies (26 atoms, 30 k-points, bands at 6 k-points, spin-polarised): 11 min on 16 vCPUs (AMD EPYC)."]}}